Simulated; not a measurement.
{"formula": "MoRuP2", "space_group": "P6_3/mmc", "property": "Mössbauer parameters", "of": {"nucleus": "99Ru"}, "method": {"name": "r²SCAN", "program": "dft", "known_error": "In our tests its isomer shifts missed 11 measured ones by 0.06 mm/s on average, of a range of 1.9."}, "notes": ["The parameters are for atoms at rest. Velocities are for the γ ray of 89.4 keV. The coupling is eQVzz, for the excited level's tabulated quadrupole moment Q of +231 mb (Stone, IAEA, INDC(NDS)-0833, 2021).", "The isomer shift is against Ru metal, from the density at the nucleus by a straight line that is fitted to the measured shifts of 11 sites. Four of those are complex ions, which we calculated in salts of our own choice. We haven't compared this nucleus's calculated couplings with measured ones."], "values": {"sites": {"Ru": {"isomer_shift_mm_per_s": -0.52, "quadrupole_coupling_mm_per_s": 0.11, "Vzz_1e21_V_per_m2": 1.45, "asymmetry": 0, "Vzz_axis": "along c"}}}, "structure": {"cell": {"a": 3.34, "c": 11.811}, "sites": [["Mo", "2b", 0, 0, 0.25], ["Ru", "2a", 0, 0, 0], ["P", "4f", "1/3", "2/3", 0.1211]], "relaxed_in": "r²SCAN", "starting_structure": "a calculated one from the Alexandria database"}, "ground_state": {"method": "r²SCAN", "program": "dft", "energy_above_hull_meV_per_atom": 95, "magnetic_order": "none"}, "notes_on_the_results": {"notes": ["By Löwdin's projections, Ru's d orbitals hold 7.48 electrons, and dxy + dx²−y² − (dxz + dyz)/2 − dz² is +0.31, with z along the axis of Vzz. These counts move charge from anions to cations, so they compare only between sites with like neighbours, and to about 0.03 electron. A positive imbalance makes Vzz more positive, but uneven p orbitals, which aren't counted, often outweigh it."]}, "run_times": {"this_property": ["r²SCAN single point with electric field gradients (8 atoms, 4,032 k-points): 8 s on 16 vCPUs (Intel Xeon).", "r²SCAN single point with electric field gradients (8 atoms, 2,166 k-points): 17 s on 4 vCPUs (Intel Xeon).", "r²SCAN single point (8 atoms, 1,125 k-points): 8 s on 4 vCPUs (AMD EPYC).", "Together these used 3.8 vCPU-minutes."]}}